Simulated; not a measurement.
{"formula": "KBiIF3", "space_group": "C2/m", "property": "effective masses", "method": {"name": "r²SCAN without spin–orbit coupling or phonons, as the bare bands' conductivity masses, averaged over each edge's carriers at 300 K", "program": "The DFT code and BoltzTraP2 26.3.1", "known_error": "Without spin–orbit coupling, masses in compounds of Tl, Pb, Bi, Po or At can be far off, and in our tests on two lead chalcogenides were about four times the measured ones or more."}, "notes": ["A carrier's mass is the harmonic mean over directions.", "The distance to the next band is the least at one k-point, among the states within 0.1 eV of the edge.", "Spin–orbit coupling on its heavy atoms can change the masses markedly.", "Values are capped at 50 mₑ. A heavier mass is only rough, and the interpolation's noise can make it far too light.", "Coordinates of k are in the reciprocal axes of the conventional cell.", "The remaining notes are on the crystal's structure and ground state.", "Without spin–orbit coupling, the gap in r²SCAN of a compound of Pb, Bi or Po can be far wider than the real one, as it is in PbTe and Bi₂Te₃.", "With spin–orbit coupling a gap in r²SCAN is usually too narrow, so it needn't be nearer the real one than the gap without."], "structure": {"cell": {"a": 14.878, "b": 4.213, "c": 9.54, "beta": 114.3}, "sites": [["K", "4i", 0.1672, 0, 0.1127], ["Bi", "4i", 0.4822, 0, 0.2778], ["I", "4i", 0.1486, 0, 0.5723], ["F", "4i", 0.0263, 0, 0.8173], ["F", "4i", 0.3468, 0, 0.0814], ["F", "4i", 0.4201, 0, 0.8287]], "relaxed_in": "r²SCAN", "starting_structure": "a calculated one from the Alexandria database"}, "values": {"electron_mass_mₑ": 1.2, "electron_masses_by_direction_mₑ": {"along b": 0.59, "at 9° from the normal to the ab plane": 2.2, "at 9° from a": 3.2}, "electron_density_of_states_mass_mₑ": 2.6, "effective_density_of_conduction_states_at_300_K_per_cm3": 1e+20, "conduction_bottom_at": "near k = (0.02, 0.31, 0.01)", "distance_to_the_next_conduction_band_eV": 0.15, "hole_mass_mₑ": 0.96, "hole_masses_by_direction_mₑ": {"along b": 0.39, "along a": 1.8, "normal to the ab plane": "over 50"}, "hole_density_of_states_mass_mₑ": 2.9, "effective_density_of_valence_states_at_300_K_per_cm3": 1.2e+20, "valence_top_at": "zone-boundary point k = (1, 0, 0)", "distance_to_the_next_valence_band_eV": 0.19}, "ground_state": {"method": "r²SCAN", "program": "dft", "energy_above_hull_meV_per_atom": 23, "magnetic_order": "none"}, "notes_on_the_results": {"notes": ["Holes, whose edge lies at the zone-boundary point k = (1, 0, 0): 0.39 mₑ along b, 1.82 along a and over 1400 normal to the ab plane, with a harmonic mean of 0.96. Their density-of-states mass, with all bands and valleys, is 2.91 mₑ. At the edge's own wavevector, the next band lies 0.53 eV lower. Among the states within 0.1 eV of the edge, that vertical distance falls to about 0.19 eV."]}, "run_times": {"this_property": ["r²SCAN single point with band energies, 3 runs (12 atoms, 36 k-points): from 11 s (bands at 1 k-point) to 21 s (bands at 40 k-points) on 4 vCPUs (Intel Xeon), summing to 53 s.", "r²SCAN single point with band energies, 4 runs (12 atoms, 36 k-points): from 6 s (bands at 289 k-points) to 8 s (bands at 320 k-points) on 16 vCPUs (AMD EPYC), summing to 29 s.", "BoltzTraP2, band interpolation and Boltzmann transport (12 atoms, 5 bands, 614 irreducible k-points): 24 s on 4 vCPUs (AMD EPYC).", "Together these used 13 vCPU-minutes."]}}